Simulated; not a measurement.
{"formula": "Li4Ge5O12", "space_group": "P-1", "property": "spin–orbit splittings at the band edges", "method": {"name": "r²SCAN with spin–orbit coupling", "program": "dft", "known_error": "In our tests on 11 semiconductors with no atom heavier than tellurium, r²SCAN's split-off energies were typically 5% under the measured ones (in Carrier and Wei, arXiv:cond-mat/0403409), while its gaps are usually too narrow, and its spin splittings have had only one test against measurement (Sakano et al., arXiv:1205.3005)."}, "notes": ["The bands, and so the gap, were made self-consistent with spin–orbit coupling, with no atom moved.", "The crystal has an inversion, which with time reversal keeps every level twofold, so no band's spins are split.", "Coordinates of k are in the reciprocal axes of the conventional cell.", "The remaining notes are on the crystal's structure and ground state.", "The gap in r²SCAN is typically 20 to 30% too narrow, by our tests."], "values": {"r²SCAN_gap_without_the_coupling_eV": 3.89, "r²SCAN_gap_with_the_coupling_eV": 3.9, "valence_top_at": "near k = (0.25, 0.33, −0.17)", "conduction_bottom_at": "Γ", "valence_spin_splitting_meV": 0, "valence_spin_splitting_coefficient_α_eV_Å": 0, "conduction_spin_splitting_meV": 0, "conduction_spin_splitting_coefficient_α_eV_Å": 0}, "structure": {"cell": {"a": 5.116, "b": 9.142, "c": 9.587, "alpha": 73.07, "beta": 78.02, "gamma": 78.98}, "sites": [["Li", "2i", 0.1356, 0.4078, 0.4064], ["Li", "2i", 0.2729, 0.9061, 0.0231], ["Li", "2i", 0.3138, 0.7673, 0.5568], ["Li", "2i", 0.3471, 0.5767, 0.113], ["Ge", "2i", 0.118, 0.5943, 0.8513], ["Ge", "2i", 0.1891, 0.254, 0.9353], ["Ge", "2i", 0.188, 0.0996, 0.6814], ["Ge", "2i", 0.2645, 0.097, 0.2691], ["Ge", "2i", 0.4096, 0.4203, 0.6453], ["O", "2i", 0.0498, 0.2602, 0.3022], ["O", "2i", 0.0523, 0.4309, 0.7757], ["O", "2i", 0.0992, 0.9344, 0.3732], ["O", "2i", 0.1025, 0.1005, 0.8665], ["O", "2i", 0.1491, 0.7326, 0.9507], ["O", "2i", 0.2327, 0.4224, 0.0136], ["O", "2i", 0.2663, 0.5676, 0.4841], ["O", "2i", 0.3182, 0.2636, 0.5684], ["O", "2i", 0.3468, 0.0995, 0.0829], ["O", "2i", 0.4325, 0.9361, 0.6594], ["O", "2i", 0.4449, 0.5797, 0.7302], ["O", "2i", 0.4866, 0.7293, 0.1886]], "relaxed_in": "r²SCAN", "starting_structure": "a measured one from the Crystallography Open Database"}, "ground_state": {"method": "r²SCAN", "program": "dft", "energy_above_hull_meV_per_atom": 1, "magnetic_order": "none"}, "notes_on_the_results": {"notes": ["Without the coupling, neither edge is a threefold level that lies clear of the other bands, so no split-off energy is given."]}, "run_times": {"this_property": ["r²SCAN+SOC single point with band energies (42 atoms, 24 k-points, with a search for the band edges over many further k-points): 38 s on 16 vCPUs (AMD EPYC)."]}}